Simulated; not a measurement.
{"formula": "Bi2PdO4", "space_group": "P4/ncc", "property": "electric field gradients and quadrupole couplings", "method": {"name": "r²SCAN", "program": "dft", "known_error": "In our tests on 74 crystals, 83 quadrupole couplings of various elements lay typically 10% from the measured ones, and within 25% four times in five, though small ones can be far off."}, "notes": ["The gradients are for atoms at rest. Vzz is the tensor's principal value of largest size. A coupling is the size of eQVzz/h, for the isotope's tabulated quadrupole moment Q (Stone, IAEA, INDC(NDS)-0833, 2021, and for Bi arXiv:2503.19488). The gradients are calculated with harder PAW data than usual, which can change the gradients at elements other than Bi by about a tenth.", "Spin–orbit coupling is left out, which can move the gradients at and beside Bi. In our tests it moved some heavy elements' by next to nothing, and Bi's in Bi₂Se₃ by over half."], "caution": "The crystal's structure or ground state is in some doubt; see the notes after the results.", "structure": {"origin_choice": 2, "cell": {"a": 8.654, "c": 5.948}, "sites": [["Bi", "8f", 0.0787, 0.9213, 0.25], ["Pd", "4c", 0.25, 0.25, 0.0811], ["O", "16g", 0.0432, 0.1406, 0.0879]], "relaxed_in": "r²SCAN", "starting_structure": "a measured one from the Crystallography Open Database"}, "values": {"sites": {"Bi": {"Vzz_1e21_V_per_m2": -56.0, "asymmetry": 0.56, "Vzz_axis": "at right angles to c", "isotope": "209Bi", "quadrupole_coupling_size_MHz": 571, "highest_NQR_line_MHz": 92.7}, "Pd": {"Vzz_1e21_V_per_m2": null}, "O": {"Vzz_1e21_V_per_m2": -6.27, "asymmetry": 0.32, "isotope": "17O", "quadrupole_coupling_size_MHz": 3.88, "highest_NQR_line_MHz": 1.14}}}, "ground_state": {"method": "r²SCAN", "program": "dft", "energy_above_hull_meV_per_atom": 0, "magnetic_order": "none"}, "notes_on_the_results": {"notes": ["In 10²¹ V/m², Vzz comes out as −17.9 (asymmetry 0.00) at Pd. That isn't given as a value, since it's what is left of large parts that cancel, on which our codes have disagreed.", "By Löwdin's projections, Bi's p orbital along the axis of Vzz holds 0.71 electrons, and the two across it 0.53 each on average. These counts move charge from anions to cations, so they compare only between sites with like neighbours, and to about 0.03 electron. In our tests an imbalance of under 0.2 electron followed the gradient poorly.", "The remaining notes are on the crystal's structure and ground state.", "The ground state's band edges weren't searched for again with spin–orbit coupling, so its gap with that may be too wide.", "In r²SCAN, a gap as narrow as this crystal's is often half the real one, or less."]}, "run_times": {"this_property": ["r²SCAN single point with electric field gradients (28 atoms, 90 k-points, 800 eV cutoff): 79 s on 4 vCPUs (AMD EPYC).", "r²SCAN single point (28 atoms, 90 k-points): 48 s on 4 vCPUs (AMD EPYC).", "Together these used 8.5 vCPU-minutes."]}}